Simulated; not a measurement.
{"formula": "NaLa5S8", "space_group": "I-4", "property": "band gap under pressure", "method": {"name": "r²SCAN, from cells of slightly less and more volume with the shape and atoms relaxed, at 0 K", "program": "dft", "known_error": "In our tests of r²SCAN on nine mostly stiff crystals without moments, the gap's dE/d ln V was on average 1.0 eV from the measured one and its dE/dP 7 meV per GPa, though a soft crystal's error per GPa can be many times that."}, "notes": ["The remaining notes are on the crystal's structure and ground state.", "The gap in r²SCAN is typically 20 to 30% too narrow, by our tests."], "caution": "Some of these results are doubtful; see the notes after them.", "structure": {"cell": {"a": 8.756, "c": 8.751}, "sites": [["Na", "2a", 0, 0, 0], ["La", "2c", 0, 0.5, 0.25], ["La", "8g", 0.1315, 0.2521, 0.6295], ["S", "8g", 0.0728, 0.3255, 0.9507], ["S", "8g", 0.0749, 0.1812, 0.3117]], "relaxed_in": "r²SCAN", "starting_structure": "a calculated one from the Open Quantum Materials Database"}, "values": {"gap_slope_with_pressure_meV_per_GPa": null, "gap_slope_with_log_volume_eV": null, "least_direct_gap_slope_with_log_volume_eV": 1.35, "hydrostatic_bulk_modulus_GPa": 67.3}, "ground_state": {"method": "r²SCAN", "program": "dft", "energy_above_hull_meV_per_atom": 0, "band_gap_eV": 2.33, "magnetic_order": "none"}, "notes_on_the_results": {"notes": ["With 2% less and more volume (steps of 0.02 in ln V), and the shape and atoms relaxed, the pressure changes by +1.41 and −1.28 GPa, which is a bulk modulus of 67.3 GPa. Each 1% of volume changes a by 0.35% and c by 0.30%.", "The r²SCAN gap changes by −47 meV when squeezed and by +26 meV when stretched. Those make no single slope, as the top of the valence bands moves to another k-point when squeezed. The squeezed side alone gives a dE/d ln V of 2.35 eV and the stretched side 1.30, and neither counts as a result.", "The least direct gap changes by −28 meV when squeezed and by +26 meV when stretched, so its dE/d ln V is 1.35 eV and its dE/dP is −20.1 meV per GPa."]}, "run_times": {"this_property": ["r²SCAN relaxation in a fixed cell, 5 runs (14 atoms, 108 k-points): from 7 s (3 steps) to 22 s (4 steps) on 16 vCPUs, summing to 62 s.", "r²SCAN single point with band energies, 3 runs (14 atoms, 3×3×3 k-mesh, bands at 14 k-points): 9 to 10 s each on 4 vCPUs (AMD EPYC), summing to 29 s.", "Together these used 18 vCPU-minutes."]}}